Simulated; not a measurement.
{"series": "Planar faults in L1₀ FePt", "what_changes": "the fault or slip", "about": "These values are gathered from the members' own records, and the series may have further members that aren't given here. A pair of members is compared in the methods that have both. The methods disagree on it if two put it in opposite orders, each by more than any stated margin, and it's otherwise too close to tell if one is within that margin. Signs are counted likewise. A percentage is null where the mean size is within the margin. Agreement between methods doesn't show that they're right.", "quantities": [{"quantity": "the fault's energy, in mJ/m²", "methods_and_checks": [{"for": ["antiphase boundary on (1 0 0), with a shift of 1/2[0 1 1]", "antiphase boundary on (1 1 1), with a shift of 1/2[1 0 -1]", "complex stacking fault on (1 1 1), with a shift of 1/6[-2 1 1]", "superlattice extrinsic stacking fault on (1 1 1), with a shift of 1/6[1 1 -2] on each of two neighbouring planes", "superlattice intrinsic stacking fault on (1 1 1), with a shift of 1/6[1 1 -2]"], "about": "This method missed its check against measurements. On 15 faults in eight ordered metals the median error was 41% (57 mJ/m²), 13 were too high, seven of them twofold or more, and only 52 of 75 pairs were in the right order."}, {"for": ["coherent twin boundary on (1 1 1)"], "about": "Boundaries of this sort haven't been checked against measurements."}], "members": [{"member": "antiphase boundary on (1 0 0), with a shift of 1/2[0 1 1]"}, {"member": "antiphase boundary on (1 1 1), with a shift of 1/2[1 0 -1]"}, {"member": "coherent twin boundary on (1 1 1)"}, {"member": "complex stacking fault on (1 1 1), with a shift of 1/6[-2 1 1]"}, {"member": "superlattice extrinsic stacking fault on (1 1 1), with a shift of 1/6[1 1 -2] on each of two neighbouring planes"}, {"member": "superlattice intrinsic stacking fault on (1 1 1), with a shift of 1/6[1 1 -2]"}]}]}